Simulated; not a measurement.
{"material": "amorphous Nd₀.₅Zr₀.₅O₁.₅N₀.₁₇ on GaN", "family": "amorphous insulators on GaN and silicon carbide", "design": {"channel": "GaN", "host": "Nd", "guest": "Zr", "share": 0.5, "nitrogen": 0.1}, "what": "one periodic stack of amorphous Nd₀.₅Zr₀.₅O₁.₅N₀.₁₇ and GaN(0001), with two interfaces", "formula": "Ga120Nd19Zr19H18N127O65", "method": "Quenched from the melt with the learned potential PET-MAD, and partly relaxed in r²SCAN (our DFT code) with the channel's inner planes held. The barriers use this stack's line-up, HSE06 edges for the channel, and dielectric-dependent PBE0 edges for the vibrating glass. The channel is two mirrored halves, whose backs are capped with hydrogen and face each other across a gap.", "check_against_measurements": {"summary": "Barriers for holes were compared with 18 photoemission values from three groups, mostly of simple oxides on GaN. A change of insulator within one group's values was 0.63 eV off, against 1.03 eV for predicting no change, but among the metal oxides alone it was hardly better than predicting no change. Barriers for electrons failed the same check (1.6 eV off, no better than no change), and oxynitrides, the interface's own dipole and the other properties are unchecked.", "properties": {"barrier for holes": {"bar": "missed, with an error in a change of 0.63 eV, where 0.5 was allowed and predicting no change gives 1.03", "least_change_taken_as_resolved": "0.65 eV"}}, "failed": {"barrier for electrons": "an error in a change of 1.63 eV, against a bar of 0.50 and 1.60 for predicting no change"}}, "known_limit": "Against 12 measured cases on GaN and SiC, ten of this method's conduction edges were within about 0.8 eV, as often high as low. MgO's was about 3 eV too low, and that of an oxide of Al and Ti 1.5 eV too high. So a change in the barrier for electrons between insulators was no better than predicting none. Where our DFT code holds a lanthanide's 4f shell in the core, it uses pslibrary's PAW files with an added f projector. That projector was set by agreement with VASP, so a repeat in VASP isn't wholly independent.", "caveats": ["The learned potential treated Nd as La. DFT has Nd with its 4f shell in the core, so the edges leave out any 4f levels.", "By our own rule, a cell is partly crystallised if its cations' strongest Bragg peak is over half a perfect crystal's. Glassy ones have 0.15 to 0.4 of it, and some lie between.", "The hybrid's gaps of these glasses can miss those of real films by about 2 eV either way. Silica's is 9.9 eV against a measured 8.9 (Afanas'ev and Stesmans, 2000), and MgO's barriers on GaN are 2.3 eV for holes and 0.1 for electrons, against a measured 1.2 and 2.8 (Supardan and colleagues, 2019)."], "against_photoemission": "This very pair wasn't compared. In the check's ZrO₂ on GaN, the insulator's conduction edge over the channel's valence edge is 0.32 eV below one group's measured value, and the barrier for holes is 0.75 eV above one group's measured value. Nitrogen moves the valence edge, and this design may miss by another amount.", "quench_ps": 13.8, "partly_crystallised": false, "strongest_bragg_peak_of_the_cations": 0.29, "barriers_ev": {"electrons": 1.734, "holes": -0.037}, "r2scan_gap_at_one_k_point_ev": 1.694, "largest_force_left_ev_angstrom": 0.152, "structure_from_learned_potential": {"lattice_angstrom": [[9.567, 5.524, 0.0], [-9.567, 5.524, 0.0], [0.0, 0.0, 47.723]], "sites_fractional": [["Ga", 0.9756, 0.4833, 0.5892], ["Ga", 0.1698, 0.834, 0.5897], ["Ga", 0.0036, 0.0013, 0.587], ["Ga", 0.1676, 0.3343, 0.5873], ["Ga", 0.3301, 0.6666, 0.5886], ["Ga", 0.3365, 0.1673, 0.5894], ["Ga", 0.5008, 0.4995, 0.5879], ["Ga", 0.6648, 0.8326, 0.5866], ["Ga", 0.5015, 0.0048, 0.5875], ["Ga", 0.6882, 0.3406, 0.5892], ["Ga", 0.8334, 0.669, 0.5784], ["Ga", 0.8318, 0.1624, 0.5901], ["N", 0.1559, 0.657, 0.577], ["N", 0.3322, 0.0003, 0.5743], ["N", 0.1705, 0.1684, 0.5745], ["N", 0.3354, 0.5022, 0.5747], ["N", 0.4978, 0.8338, 0.5745], ["N", 0.5093, 0.3338, 0.577], ["N", 0.6644, 0.6661, 0.5731], ["N", 0.8344, 0.9988, 0.5749], ["N", 0.6712, 0.168, 0.5746], ["N", 0.8335, 0.505, 0.5703], ["N", 0.0039, 0.8347, 0.5739], ["N", 0.9961, 0.3294, 0.5753], ["Ga", 0.1645, 0.6649, 0.5347], ["Ga", 0.3334, 0.0005, 0.5337], ["Ga", 0.1681, 0.1674, 0.5336], ["Ga", 0.3334, 0.5006, 0.5336], ["Ga", 0.4991, 0.8335, 0.5336], ["Ga", 0.5017, 0.3329, 0.5346], ["Ga", 0.6642, 0.6664, 0.532], ["Ga", 0.8336, 0.0007, 0.5337], ["Ga", 0.6675, 0.1667, 0.5338], ["Ga", 0.8334, 0.4985, 0.5309], ["Ga", 0.0033, 0.8357, 0.5324], ["Ga", 0.9991, 0.3326, 0.534], ["N", 0.0, 0.5, 0.5201], ["N", 0.1667, 0.8333, 0.5201], ["N", 0.0, 0.0, 0.5201], ["N", 0.1667, 0.3333, 0.5201], ["N", 0.3333, 0.6667, 0.5201], ["N", 0.3333, 0.1667, 0.5201], ["N", 0.5, 0.5, 0.5201], ["N", 0.6667, 0.8333, 0.5201], ["N", 0.5, 0.0, 0.5201], ["N", 0.6667, 0.3333, 0.5201], ["N", 0.8333, 0.6667, 0.5201], ["N", 0.8333, 0.1667, 0.5201], ["Ga", 0.0, 0.5, 0.4791], ["Ga", 0.1667, 0.8333, 0.4791], ["Ga", 0.0, 0.0, 0.4791], ["Ga", 0.1667, 0.3333, 0.4791], ["Ga", 0.3333, 0.6667, 0.4791], ["Ga", 0.3333, 0.1667, 0.4791], ["Ga", 0.5, 0.5, 0.4791], ["Ga", 0.6667, 0.8333, 0.4791], ["Ga", 0.5, 0.0, 0.4791], ["Ga", 0.6667, 0.3333, 0.4791], ["Ga", 0.8333, 0.6667, 0.4791], ["Ga", 0.8333, 0.1667, 0.4791], ["N", 0.1667, 0.6667, 0.4657], ["N", 0.3333, 1.0, 0.4657], ["N", 0.1667, 0.1667, 0.4657], ["N", 0.3333, 0.5, 0.4657], ["N", 0.5, 0.8333, 0.4657], ["N", 0.5, 0.3333, 0.4657], ["N", 0.6667, 0.6667, 0.4657], ["N", 0.8333, 1.0, 0.4657], ["N", 0.6667, 0.1667, 0.4657], ["N", 0.8333, 0.5, 0.4657], ["N", 0.0, 0.8333, 0.4657], ["N", 1.0, 0.3333, 0.4657], ["Ga", 0.1667, 0.6667, 0.4247], ["Ga", 0.3333, 1.0, 0.4247], ["Ga", 0.1667, 0.1667, 0.4247], ["Ga", 0.3333, 0.5, 0.4247], ["Ga", 0.5, 0.8333, 0.4247], ["Ga", 0.5, 0.3333, 0.4247], ["Ga", 0.6667, 0.6667, 0.4247], ["Ga", 0.8333, 1.0, 0.4247], ["Ga", 0.6667, 0.1667, 0.4247], ["Ga", 0.8333, 0.5, 0.4247], ["Ga", 0.0, 0.8333, 0.4247], ["Ga", 1.0, 0.3333, 0.4247], ["N", 0.0, 0.5, 0.4113], ["N", 0.1667, 0.8333, 0.4113], ["N", 0.0, 0.0, 0.4113], ["N", 0.1667, 0.3333, 0.4113], ["N", 0.3333, 0.6667, 0.4113], ["N", 0.3333, 0.1667, 0.4113], ["N", 0.5, 0.5, 0.4113], ["N", 0.6667, 0.8333, 0.4113], ["N", 0.5, 0.0, 0.4113], ["N", 0.6667, 0.3333, 0.4113], ["N", 0.8333, 0.6667, 0.4113], ["N", 0.8333, 0.1667, 0.4113], ["Ga", 0.0, 0.5, 0.3702], ["Ga", 0.1667, 0.8333, 0.3702], ["Ga", 0.0, 0.0, 0.3702], ["Ga", 0.1667, 0.3333, 0.3702], ["Ga", 0.3333, 0.6667, 0.3702], ["Ga", 0.3333, 0.1667, 0.3702], ["Ga", 0.5, 0.5, 0.3702], ["Ga", 0.6667, 0.8333, 0.3702], ["Ga", 0.5, 0.0, 0.3702], ["Ga", 0.6667, 0.3333, 0.3702], ["Ga", 0.8333, 0.6667, 0.3702], ["Ga", 0.8333, 0.1667, 0.3702], ["N", 0.1667, 0.6667, 0.3568], ["N", 0.3333, 1.0, 0.3568], ["N", 0.1667, 0.1667, 0.3568], ["N", 0.3333, 0.5, 0.3568], ["N", 0.5, 0.8333, 0.3568], ["N", 0.5, 0.3333, 0.3568], ["N", 0.6667, 0.6667, 0.3568], ["N", 0.8333, 1.0, 0.3568], ["N", 0.6667, 0.1667, 0.3568], ["N", 0.8333, 0.5, 0.3568], ["N", 0.0, 0.8333, 0.3568], ["N", 1.0, 0.3333, 0.3568], ["H", 0.3333, 1.0, 0.3355], ["H", 0.1667, 0.1667, 0.3355], ["H", 0.3333, 0.5, 0.3355], ["H", 0.5, 0.8333, 0.3355], ["H", 0.6667, 0.6667, 0.3355], ["H", 0.6667, 0.1667, 0.3355], ["H", 0.8333, 0.5, 0.3355], ["H", 0.0, 0.8333, 0.3355], ["H", 1.0, 0.3333, 0.3355], ["Ga", 0.0234, 0.5064, 0.0003], ["Ga", 0.1705, 0.8393, 0.0013], ["Ga", 0.9948, 0.998, 0.9968], ["Ga", 0.1692, 0.3346, 0.0097], ["Ga", 0.3135, 0.6516, 0.0044], ["Ga", 0.3343, 0.1683, 0.9977], ["Ga", 0.5005, 0.5005, 0.9991], ["Ga", 0.6603, 0.8349, 0.9988], ["Ga", 0.5042, 0.0096, 0.9973], ["Ga", 0.6646, 0.3361, 0.9975], ["Ga", 0.8366, 0.6664, 0.0074], ["Ga", 0.8378, 0.1753, 0.9991], ["N", 0.1639, 0.6761, 0.0173], ["N", 0.3379, 0.0074, 0.013], ["N", 0.1637, 0.1626, 0.0124], ["N", 0.3383, 0.5001, 0.0159], ["N", 0.4884, 0.8289, 0.0119], ["N", 0.4993, 0.3344, 0.0131], ["N", 0.668, 0.6678, 0.0128], ["N", 0.8313, 0.0024, 0.0117], ["N", 0.6696, 0.1723, 0.0125], ["N", 0.8427, 0.4993, 0.0107], ["N", 0.0003, 0.8376, 0.0137], ["N", 0.0031, 0.336, 0.016], ["Ga", 0.1658, 0.6679, 0.0566], ["Ga", 0.3354, 0.0016, 0.0539], ["Ga", 0.1667, 0.1631, 0.0548], ["Ga", 0.3362, 0.5017, 0.0566], ["Ga", 0.4988, 0.8344, 0.0537], ["Ga", 0.4996, 0.3327, 0.0538], ["Ga", 0.665, 0.667, 0.0548], ["Ga", 0.8336, 0.0007, 0.0533], ["Ga", 0.6664, 0.1669, 0.0536], ["Ga", 0.834, 0.4972, 0.0544], ["Ga", 0.0021, 0.8357, 0.0551], ["Ga", 0.9979, 0.3331, 0.0563], ["N", 0.0, 0.5, 0.0678], ["N", 0.1667, 0.8333, 0.0678], ["N", 0.0, 0.0, 0.0678], ["N", 0.1667, 0.3333, 0.0678], ["N", 0.3333, 0.6667, 0.0678], ["N", 0.3333, 0.1667, 0.0678], ["N", 0.5, 0.5, 0.0678], ["N", 0.6667, 0.8333, 0.0678], ["N", 0.5, 0.0, 0.0678], ["N", 0.6667, 0.3333, 0.0678], ["N", 0.8333, 0.6667, 0.0678], ["N", 0.8333, 0.1667, 0.0678], ["Ga", 0.0, 0.5, 0.1088], ["Ga", 0.1667, 0.8333, 0.1088], ["Ga", 0.0, 0.0, 0.1088], ["Ga", 0.1667, 0.3333, 0.1088], ["Ga", 0.3333, 0.6667, 0.1088], ["Ga", 0.3333, 0.1667, 0.1088], ["Ga", 0.5, 0.5, 0.1088], ["Ga", 0.6667, 0.8333, 0.1088], ["Ga", 0.5, 0.0, 0.1088], ["Ga", 0.6667, 0.3333, 0.1088], ["Ga", 0.8333, 0.6667, 0.1088], ["Ga", 0.8333, 0.1667, 0.1088], ["N", 0.1667, 0.6667, 0.1223], ["N", 0.3333, 1.0, 0.1223], ["N", 0.1667, 0.1667, 0.1223], ["N", 0.3333, 0.5, 0.1223], ["N", 0.5, 0.8333, 0.1223], ["N", 0.5, 0.3333, 0.1223], ["N", 0.6667, 0.6667, 0.1223], ["N", 0.8333, 1.0, 0.1223], ["N", 0.6667, 0.1667, 0.1223], ["N", 0.8333, 0.5, 0.1223], ["N", 0.0, 0.8333, 0.1223], ["N", 1.0, 0.3333, 0.1223], ["Ga", 0.1667, 0.6667, 0.1633], ["Ga", 0.3333, 1.0, 0.1633], ["Ga", 0.1667, 0.1667, 0.1633], ["Ga", 0.3333, 0.5, 0.1633], ["Ga", 0.5, 0.8333, 0.1633], ["Ga", 0.5, 0.3333, 0.1633], ["Ga", 0.6667, 0.6667, 0.1633], ["Ga", 0.8333, 1.0, 0.1633], ["Ga", 0.6667, 0.1667, 0.1633], ["Ga", 0.8333, 0.5, 0.1633], ["Ga", 0.0, 0.8333, 0.1633], ["Ga", 1.0, 0.3333, 0.1633], ["N", 0.0, 0.5, 0.1767], ["N", 0.1667, 0.8333, 0.1767], ["N", 0.0, 0.0, 0.1767], ["N", 0.1667, 0.3333, 0.1767], ["N", 0.3333, 0.6667, 0.1767], ["N", 0.3333, 0.1667, 0.1767], ["N", 0.5, 0.5, 0.1767], ["N", 0.6667, 0.8333, 0.1767], ["N", 0.5, 0.0, 0.1767], ["N", 0.6667, 0.3333, 0.1767], ["N", 0.8333, 0.6667, 0.1767], ["N", 0.8333, 0.1667, 0.1767], ["Ga", 0.0, 0.5, 0.2177], ["Ga", 0.1667, 0.8333, 0.2177], ["Ga", 0.0, 0.0, 0.2177], ["Ga", 0.1667, 0.3333, 0.2177], ["Ga", 0.3333, 0.6667, 0.2177], ["Ga", 0.3333, 0.1667, 0.2177], ["Ga", 0.5, 0.5, 0.2177], ["Ga", 0.6667, 0.8333, 0.2177], ["Ga", 0.5, 0.0, 0.2177], ["Ga", 0.6667, 0.3333, 0.2177], ["Ga", 0.8333, 0.6667, 0.2177], ["Ga", 0.8333, 0.1667, 0.2177], ["N", 0.1667, 0.6667, 0.2311], ["N", 0.3333, 1.0, 0.2311], ["N", 0.1667, 0.1667, 0.2311], ["N", 0.3333, 0.5, 0.2311], ["N", 0.5, 0.8333, 0.2311], ["N", 0.5, 0.3333, 0.2311], ["N", 0.6667, 0.6667, 0.2311], ["N", 0.8333, 1.0, 0.2311], ["N", 0.6667, 0.1667, 0.2311], ["N", 0.8333, 0.5, 0.2311], ["N", 0.0, 0.8333, 0.2311], ["N", 1.0, 0.3333, 0.2311], ["H", 0.3333, 1.0, 0.2525], ["H", 0.1667, 0.1667, 0.2525], ["H", 0.3333, 0.5, 0.2525], ["H", 0.5, 0.8333, 0.2525], ["H", 0.6667, 0.6667, 0.2525], ["H", 0.6667, 0.1667, 0.2525], ["H", 0.8333, 0.5, 0.2525], ["H", 0.0, 0.8333, 0.2525], ["H", 1.0, 0.3333, 0.2525], ["O", 0.9614, 0.3015, 0.9071], ["O", 0.1956, 0.7076, 0.7398], ["O", 0.4846, 0.358, 0.7965], ["Nd", 0.6268, 0.8998, 0.7141], ["Zr", 0.5011, 0.6675, 0.6493], ["Zr", 0.3737, 0.877, 0.6508], ["O", 0.6631, 0.8812, 0.7615], ["O", 0.1358, 0.3585, 0.7121], ["Nd", 0.7559, 0.7818, 0.9287], ["Nd", 0.4044, 0.0289, 0.8837], ["Zr", 0.8111, 0.2505, 0.6614], ["O", 0.3765, 0.0172, 0.7909], ["O", 0.2492, 0.5784, 0.915], ["O", 0.0371, 0.1502, 0.8524], ["O", 0.5129, 0.5143, 0.6267], ["O", 0.6992, 0.8357, 0.8403], ["O", 0.0779, 0.5196, 0.8507], ["O", 0.3478, 0.6912, 0.6278], ["O", 0.518, 0.3777, 0.8518], ["Zr", 0.4739, 0.51, 0.7134], ["Nd", 0.2678, 0.2473, 0.865], ["O", 0.4087, 0.6577, 0.8045], ["N", 0.8175, 0.4051, 0.6225], ["Nd", 0.5625, 0.2282, 0.8184], ["Nd", 0.8619, 0.8653, 0.766], ["Nd", 0.8386, 0.96, 0.6553], ["O", 0.8276, 0.1373, 0.6293], ["O", 0.0325, 0.1056, 0.7542], ["O", 0.7422, 0.6346, 0.7899], ["O", 0.8888, 0.2465, 0.9637], ["N", 0.3107, 0.3589, 0.9118], ["O", 0.4701, 0.4905, 0.9616], ["Zr", 0.6874, 0.4574, 0.8782], ["Zr", 0.1445, 0.9504, 0.9341], ["Nd", 0.9078, 0.5696, 0.817], ["O", 0.1702, 0.3409, 0.6252], ["O", 0.8415, 0.4696, 0.9034], ["N", 0.4072, 0.8321, 0.8568], ["Zr", 0.2288, 0.5859, 0.7124], ["Nd", 0.9174, 0.2724, 0.8626], ["O", 0.1829, 0.8342, 0.9636], ["O", 0.5991, 0.5499, 0.9057], ["O", 0.6314, 0.8195, 0.9616], ["O", 0.5257, 0.8476, 0.6687], ["N", 0.8499, 0.1341, 0.6897], ["Zr", 0.1788, 0.0116, 0.6502], ["O", 0.2257, 0.0747, 0.8999], ["O", 0.3159, 0.1663, 0.9588], ["O", 0.4693, 0.9718, 0.7254], ["Zr", 0.8283, 0.7059, 0.7016], ["O", 0.535, 0.7724, 0.9071], ["O", 0.675, 0.5869, 0.7312], ["O", 0.0609, 0.9278, 0.8028], ["Zr", 0.4627, 0.1419, 0.7117], ["Zr", 0.4604, 0.3389, 0.9356], ["O", 0.3232, 0.9982, 0.6767], ["Nd", 0.3868, 0.7912, 0.9445], ["O", 0.666, 0.8077, 0.6247], ["O", 0.1058, 0.1407, 0.6753], ["N", 0.1831, 0.8474, 0.6291], ["Zr", 0.0113, 0.1391, 0.7139], ["Zr", 0.6254, 0.4435, 0.7645], ["Zr", 0.1556, 0.3458, 0.6647], ["O", 0.7897, 0.6311, 0.8526], ["Nd", 0.1234, 0.3544, 0.9388], ["O", 0.3316, 0.089, 0.8431], ["O", 0.97, 0.757, 0.7331], ["O", 0.5039, 0.0224, 0.6255], ["Zr", 0.618, 0.8948, 0.8713], ["Zr", 0.4083, 0.5587, 0.8976], ["O", 0.4586, 0.3352, 0.6919], ["O", 0.8053, 0.5502, 0.6765], ["O", 0.2091, 0.7154, 0.6835], ["O", 0.8587, 0.9111, 0.7115], ["Nd", 0.4046, 0.8142, 0.7694], ["O", 0.0942, 0.8025, 0.8542], ["O", 0.548, 0.269, 0.9049], ["O", 0.9817, 0.804, 0.912], ["O", 0.7665, 0.3688, 0.8465], ["O", 0.1969, 0.7243, 0.8058], ["O", 0.7491, 0.393, 0.7887], ["O", 0.6658, 0.0937, 0.8789], ["O", 0.0158, 0.4165, 0.6661], ["Nd", 0.5686, 0.5951, 0.8231], ["O", 0.2662, 0.8583, 0.9138], ["O", 0.1789, 0.5446, 0.9739], ["O", 0.3596, 0.524, 0.8571], ["O", 0.5487, 0.2544, 0.7457], ["Nd", 0.2739, 0.1703, 0.7673], ["O", 0.6282, 0.2155, 0.6783], ["Zr", 0.2148, 0.9094, 0.819], ["Nd", 0.9343, 0.8975, 0.8585], ["Nd", 0.5712, 0.3609, 0.6515], ["O", 0.9974, 0.9725, 0.9588], ["O", 0.3351, 0.1738, 0.6287], ["Nd", 0.7321, 0.2407, 0.9297], ["O", 0.6427, 0.3507, 0.9598], ["O", 0.4165, 0.403, 0.7482], ["O", 0.5234, 0.0213, 0.9587], ["O", 0.8047, 0.9277, 0.8923], ["O", 0.0107, 0.9845, 0.6254], ["O", 0.339, 0.5165, 0.6764], ["O", 0.6361, 0.682, 0.6824], ["Nd", 0.0706, 0.6536, 0.8929], ["Nd", 0.0073, 0.6224, 0.6517], ["N", 0.2545, 0.0479, 0.7279], ["Zr", 0.2854, 0.6528, 0.8358], ["Zr", 0.1651, 0.8484, 0.7144], ["N", 0.4172, 0.6588, 0.7268], ["O", 0.0249, 0.8315, 0.6788]]}, "structure_after_r2scan": {"lattice_angstrom": [[9.567, 5.524, 0.0], [-9.567, 5.524, 0.0], [0.0, 0.0, 47.723]], "sites_fractional": [["Ga", 0.977, 0.4868, 0.5895], ["Ga", 0.1721, 0.834, 0.5902], ["Ga", 0.0033, 0.9994, 0.5878], ["Ga", 0.1674, 0.3346, 0.5874], ["Ga", 0.3323, 0.6668, 0.5887], ["Ga", 0.3363, 0.167, 0.5893], ["Ga", 0.5007, 0.4974, 0.5877], ["Ga", 0.6661, 0.8319, 0.5868], ["Ga", 0.503, 0.0048, 0.5874], ["Ga", 0.6888, 0.3442, 0.59], ["Ga", 0.8345, 0.6677, 0.5798], ["Ga", 0.8332, 0.1639, 0.5907], ["N", 0.1586, 0.6576, 0.5768], ["N", 0.334, 0.0007, 0.5742], ["N", 0.1689, 0.1676, 0.5746], ["N", 0.3361, 0.502, 0.5746], ["N", 0.4997, 0.8339, 0.5743], ["N", 0.5089, 0.3329, 0.5765], ["N", 0.6657, 0.6653, 0.5732], ["N", 0.8352, 0.0001, 0.5752], ["N", 0.6732, 0.171, 0.5752], ["N", 0.8337, 0.5044, 0.5701], ["N", 0.0049, 0.8339, 0.5741], ["N", 0.9962, 0.331, 0.5755], ["Ga", 0.1647, 0.6649, 0.535], ["Ga", 0.3334, 0.0003, 0.5339], ["Ga", 0.1676, 0.1671, 0.5339], ["Ga", 0.3335, 0.5007, 0.5338], ["Ga", 0.4993, 0.8336, 0.5337], ["Ga", 0.5019, 0.3326, 0.5348], ["Ga", 0.6649, 0.6663, 0.5324], ["Ga", 0.834, 0.0012, 0.5341], ["Ga", 0.668, 0.1676, 0.5343], ["Ga", 0.8333, 0.4988, 0.531], ["Ga", 0.0031, 0.8354, 0.533], ["Ga", 0.9989, 0.3328, 0.5343], ["N", 0.0, 0.5, 0.5201], ["N", 0.1667, 0.8333, 0.5201], ["N", 0.0, 0.0, 0.5201], ["N", 0.1667, 0.3333, 0.5201], ["N", 0.3333, 0.6667, 0.5201], ["N", 0.3333, 0.1667, 0.5201], ["N", 0.5, 0.5, 0.5201], ["N", 0.6667, 0.8333, 0.5201], ["N", 0.5, 0.0, 0.5201], ["N", 0.6667, 0.3333, 0.5201], ["N", 0.8333, 0.6667, 0.5201], ["N", 0.8333, 0.1667, 0.5201], ["Ga", 0.0, 0.5, 0.4791], ["Ga", 0.1667, 0.8333, 0.4791], ["Ga", 0.0, 0.0, 0.4791], ["Ga", 0.1667, 0.3333, 0.4791], ["Ga", 0.3333, 0.6667, 0.4791], ["Ga", 0.3333, 0.1667, 0.4791], ["Ga", 0.5, 0.5, 0.4791], ["Ga", 0.6667, 0.8333, 0.4791], ["Ga", 0.5, 0.0, 0.4791], ["Ga", 0.6667, 0.3333, 0.4791], ["Ga", 0.8333, 0.6667, 0.4791], ["Ga", 0.8333, 0.1667, 0.4791], ["N", 0.1667, 0.6667, 0.4657], ["N", 0.3333, 1.0, 0.4657], ["N", 0.1667, 0.1667, 0.4657], ["N", 0.3333, 0.5, 0.4657], ["N", 0.5, 0.8333, 0.4657], ["N", 0.5, 0.3333, 0.4657], ["N", 0.6667, 0.6667, 0.4657], ["N", 0.8333, 1.0, 0.4657], ["N", 0.6667, 0.1667, 0.4657], ["N", 0.8333, 0.5, 0.4657], ["N", 0.0, 0.8333, 0.4657], ["N", 1.0, 0.3333, 0.4657], ["Ga", 0.1667, 0.6667, 0.4247], ["Ga", 0.3333, 1.0, 0.4247], ["Ga", 0.1667, 0.1667, 0.4247], ["Ga", 0.3333, 0.5, 0.4247], ["Ga", 0.5, 0.8333, 0.4247], ["Ga", 0.5, 0.3333, 0.4247], ["Ga", 0.6667, 0.6667, 0.4247], ["Ga", 0.8333, 1.0, 0.4247], ["Ga", 0.6667, 0.1667, 0.4247], ["Ga", 0.8333, 0.5, 0.4247], ["Ga", 0.0, 0.8333, 0.4247], ["Ga", 1.0, 0.3333, 0.4247], ["N", 0.0, 0.5, 0.4113], ["N", 0.1667, 0.8333, 0.4113], ["N", 0.0, 0.0, 0.4113], ["N", 0.1667, 0.3333, 0.4113], ["N", 0.3333, 0.6667, 0.4113], ["N", 0.3333, 0.1667, 0.4113], ["N", 0.5, 0.5, 0.4113], ["N", 0.6667, 0.8333, 0.4113], ["N", 0.5, 0.0, 0.4113], ["N", 0.6667, 0.3333, 0.4113], ["N", 0.8333, 0.6667, 0.4113], ["N", 0.8333, 0.1667, 0.4113], ["Ga", 0.0, 0.5, 0.3702], ["Ga", 0.1667, 0.8333, 0.3702], ["Ga", 0.0, 0.0, 0.3702], ["Ga", 0.1667, 0.3333, 0.3702], ["Ga", 0.3333, 0.6667, 0.3702], ["Ga", 0.3333, 0.1667, 0.3702], ["Ga", 0.5, 0.5, 0.3702], ["Ga", 0.6667, 0.8333, 0.3702], ["Ga", 0.5, 0.0, 0.3702], ["Ga", 0.6667, 0.3333, 0.3702], ["Ga", 0.8333, 0.6667, 0.3702], ["Ga", 0.8333, 0.1667, 0.3702], ["N", 0.1667, 0.6667, 0.3568], ["N", 0.3333, 1.0, 0.3568], ["N", 0.1667, 0.1667, 0.3568], ["N", 0.3333, 0.5, 0.3568], ["N", 0.5, 0.8333, 0.3568], ["N", 0.5, 0.3333, 0.3568], ["N", 0.6667, 0.6667, 0.3568], ["N", 0.8333, 1.0, 0.3568], ["N", 0.6667, 0.1667, 0.3568], ["N", 0.8333, 0.5, 0.3568], ["N", 0.0, 0.8333, 0.3568], ["N", 1.0, 0.3333, 0.3568], ["H", 0.3333, 1.0, 0.3355], ["H", 0.1667, 0.1667, 0.3355], ["H", 0.3333, 0.5, 0.3355], ["H", 0.5, 0.8333, 0.3355], ["H", 0.6667, 0.6667, 0.3355], ["H", 0.6667, 0.1667, 0.3355], ["H", 0.8333, 0.5, 0.3355], ["H", 0.0, 0.8333, 0.3355], ["H", 1.0, 0.3333, 0.3355], ["Ga", 0.0159, 0.4981, 0.0012], ["Ga", 0.1696, 0.8357, 0.001], ["Ga", 0.9942, 0.9976, 0.9966], ["Ga", 0.1689, 0.3477, 0.0044], ["Ga", 0.3184, 0.6506, 0.0051], ["Ga", 0.3301, 0.1664, 0.9976], ["Ga", 0.4995, 0.4968, 0.9994], ["Ga", 0.6584, 0.8312, 0.9977], ["Ga", 0.5017, 0.0071, 0.9962], ["Ga", 0.6608, 0.3319, 0.9967], ["Ga", 0.8372, 0.6674, 0.0065], ["Ga", 0.8344, 0.172, 0.9985], ["N", 0.1635, 0.6699, 0.0163], ["N", 0.3357, 0.005, 0.0129], ["N", 0.1619, 0.1697, 0.0111], ["N", 0.3415, 0.5002, 0.0167], ["N", 0.4891, 0.8296, 0.0118], ["N", 0.4977, 0.3306, 0.0133], ["N", 0.6676, 0.6656, 0.0128], ["N", 0.8284, 0.9989, 0.0114], ["N", 0.6663, 0.169, 0.0122], ["N", 0.8393, 0.4979, 0.0106], ["N", 0.0018, 0.8372, 0.0139], ["N", 0.9966, 0.3296, 0.0165], ["Ga", 0.1658, 0.6676, 0.0561], ["Ga", 0.3355, 0.0019, 0.0535], ["Ga", 0.1663, 0.1662, 0.0533], ["Ga", 0.335, 0.4998, 0.0564], ["Ga", 0.499, 0.8346, 0.0535], ["Ga", 0.4993, 0.3321, 0.0536], ["Ga", 0.6647, 0.6666, 0.0544], ["Ga", 0.8331, 0.0005, 0.0528], ["Ga", 0.6663, 0.1667, 0.0531], ["Ga", 0.8334, 0.4969, 0.054], ["Ga", 0.0021, 0.8359, 0.0549], ["Ga", 0.9985, 0.3319, 0.056], ["N", 0.0, 0.5, 0.0678], ["N", 0.1667, 0.8333, 0.0678], ["N", 0.0, 0.0, 0.0678], ["N", 0.1667, 0.3333, 0.0678], ["N", 0.3333, 0.6667, 0.0678], ["N", 0.3333, 0.1667, 0.0678], ["N", 0.5, 0.5, 0.0678], ["N", 0.6667, 0.8333, 0.0678], ["N", 0.5, 0.0, 0.0678], ["N", 0.6667, 0.3333, 0.0678], ["N", 0.8333, 0.6667, 0.0678], ["N", 0.8333, 0.1667, 0.0678], ["Ga", 0.0, 0.5, 0.1088], ["Ga", 0.1667, 0.8333, 0.1088], ["Ga", 0.0, 0.0, 0.1088], ["Ga", 0.1667, 0.3333, 0.1088], ["Ga", 0.3333, 0.6667, 0.1088], ["Ga", 0.3333, 0.1667, 0.1088], ["Ga", 0.5, 0.5, 0.1088], ["Ga", 0.6667, 0.8333, 0.1088], ["Ga", 0.5, 0.0, 0.1088], ["Ga", 0.6667, 0.3333, 0.1088], ["Ga", 0.8333, 0.6667, 0.1088], ["Ga", 0.8333, 0.1667, 0.1088], ["N", 0.1667, 0.6667, 0.1223], ["N", 0.3333, 1.0, 0.1223], ["N", 0.1667, 0.1667, 0.1223], ["N", 0.3333, 0.5, 0.1223], ["N", 0.5, 0.8333, 0.1223], ["N", 0.5, 0.3333, 0.1223], ["N", 0.6667, 0.6667, 0.1223], ["N", 0.8333, 1.0, 0.1223], ["N", 0.6667, 0.1667, 0.1223], ["N", 0.8333, 0.5, 0.1223], ["N", 0.0, 0.8333, 0.1223], ["N", 1.0, 0.3333, 0.1223], ["Ga", 0.1667, 0.6667, 0.1633], ["Ga", 0.3333, 1.0, 0.1633], ["Ga", 0.1667, 0.1667, 0.1633], ["Ga", 0.3333, 0.5, 0.1633], ["Ga", 0.5, 0.8333, 0.1633], ["Ga", 0.5, 0.3333, 0.1633], ["Ga", 0.6667, 0.6667, 0.1633], ["Ga", 0.8333, 1.0, 0.1633], ["Ga", 0.6667, 0.1667, 0.1633], ["Ga", 0.8333, 0.5, 0.1633], ["Ga", 0.0, 0.8333, 0.1633], ["Ga", 1.0, 0.3333, 0.1633], ["N", 0.0, 0.5, 0.1767], ["N", 0.1667, 0.8333, 0.1767], ["N", 0.0, 0.0, 0.1767], ["N", 0.1667, 0.3333, 0.1767], ["N", 0.3333, 0.6667, 0.1767], ["N", 0.3333, 0.1667, 0.1767], ["N", 0.5, 0.5, 0.1767], ["N", 0.6667, 0.8333, 0.1767], ["N", 0.5, 0.0, 0.1767], ["N", 0.6667, 0.3333, 0.1767], ["N", 0.8333, 0.6667, 0.1767], ["N", 0.8333, 0.1667, 0.1767], ["Ga", 0.0, 0.5, 0.2177], ["Ga", 0.1667, 0.8333, 0.2177], ["Ga", 0.0, 0.0, 0.2177], ["Ga", 0.1667, 0.3333, 0.2177], ["Ga", 0.3333, 0.6667, 0.2177], ["Ga", 0.3333, 0.1667, 0.2177], ["Ga", 0.5, 0.5, 0.2177], ["Ga", 0.6667, 0.8333, 0.2177], ["Ga", 0.5, 0.0, 0.2177], ["Ga", 0.6667, 0.3333, 0.2177], ["Ga", 0.8333, 0.6667, 0.2177], ["Ga", 0.8333, 0.1667, 0.2177], ["N", 0.1667, 0.6667, 0.2311], ["N", 0.3333, 1.0, 0.2311], ["N", 0.1667, 0.1667, 0.2311], ["N", 0.3333, 0.5, 0.2311], ["N", 0.5, 0.8333, 0.2311], ["N", 0.5, 0.3333, 0.2311], ["N", 0.6667, 0.6667, 0.2311], ["N", 0.8333, 1.0, 0.2311], ["N", 0.6667, 0.1667, 0.2311], ["N", 0.8333, 0.5, 0.2311], ["N", 0.0, 0.8333, 0.2311], ["N", 1.0, 0.3333, 0.2311], ["H", 0.3333, 1.0, 0.2525], ["H", 0.1667, 0.1667, 0.2525], ["H", 0.3333, 0.5, 0.2525], ["H", 0.5, 0.8333, 0.2525], ["H", 0.6667, 0.6667, 0.2525], ["H", 0.6667, 0.1667, 0.2525], ["H", 0.8333, 0.5, 0.2525], ["H", 0.0, 0.8333, 0.2525], ["H", 1.0, 0.3333, 0.2525], ["O", 0.9344, 0.2891, 0.9052], ["O", 0.1913, 0.6996, 0.7387], ["O", 0.4672, 0.366, 0.7959], ["Nd", 0.6268, 0.935, 0.7146], ["Zr", 0.5066, 0.6655, 0.649], ["Zr", 0.3801, 0.8764, 0.6511], ["O", 0.6502, 0.8818, 0.7596], ["O", 0.1374, 0.3473, 0.7118], ["Nd", 0.7389, 0.7619, 0.9272], ["Nd", 0.39, 0.0168, 0.883], ["Zr", 0.8165, 0.2596, 0.6635], ["O", 0.3348, 0.0413, 0.7905], ["O", 0.2259, 0.5678, 0.9152], ["O", 0.016, 0.1386, 0.8529], ["O", 0.5145, 0.511, 0.626], ["O", 0.6764, 0.8216, 0.84], ["O", 0.0523, 0.5104, 0.8494], ["O", 0.3551, 0.6914, 0.6276], ["O", 0.4904, 0.3645, 0.8521], ["Zr", 0.4828, 0.5217, 0.7129], ["Nd", 0.2435, 0.2282, 0.867], ["O", 0.3896, 0.6403, 0.8044], ["N", 0.8266, 0.4266, 0.6229], ["Nd", 0.5289, 0.2283, 0.8183], ["Nd", 0.8467, 0.8511, 0.7666], ["Nd", 0.8341, 0.9681, 0.6549], ["O", 0.8315, 0.1488, 0.6302], ["O", 0.0192, 0.0902, 0.7535], ["O", 0.7253, 0.6319, 0.7915], ["O", 0.8779, 0.2384, 0.9628], ["N", 0.2895, 0.346, 0.9125], ["O", 0.4599, 0.4719, 0.9626], ["Zr", 0.6655, 0.4403, 0.8788], ["Zr", 0.133, 0.9343, 0.9342], ["Nd", 0.882, 0.5587, 0.8203], ["O", 0.1707, 0.3444, 0.625], ["O", 0.8242, 0.4631, 0.9032], ["N", 0.3902, 0.8163, 0.858], ["Zr", 0.225, 0.5809, 0.7114], ["Nd", 0.8969, 0.2643, 0.8609], ["O", 0.1806, 0.8185, 0.9638], ["O", 0.5778, 0.5356, 0.906], ["O", 0.6172, 0.7982, 0.9613], ["O", 0.5422, 0.8481, 0.6694], ["N", 0.8429, 0.1402, 0.692], ["Zr", 0.178, 0.0103, 0.65], ["O", 0.2136, 0.0641, 0.9014], ["O", 0.3084, 0.1511, 0.9591], ["O", 0.4375, 0.9653, 0.7235], ["Zr", 0.8444, 0.7163, 0.7028], ["O", 0.5154, 0.7572, 0.9076], ["O", 0.684, 0.6023, 0.7325], ["O", 0.0087, 0.8949, 0.8057], ["Zr", 0.4583, 0.1606, 0.7091], ["Zr", 0.4423, 0.324, 0.9355], ["O", 0.3269, 0.9988, 0.6755], ["Nd", 0.377, 0.7854, 0.9428], ["O", 0.6716, 0.8069, 0.6245], ["O", 0.0959, 0.1347, 0.6733], ["N", 0.1874, 0.8425, 0.6293], ["Zr", 0.0108, 0.1312, 0.7135], ["Zr", 0.6181, 0.4483, 0.7653], ["Zr", 0.1628, 0.3451, 0.6647], ["O", 0.7627, 0.6155, 0.8533], ["Nd", 0.0993, 0.3469, 0.9359], ["O", 0.3065, 0.072, 0.8447], ["O", 0.9812, 0.7824, 0.7347], ["O", 0.5087, 0.0146, 0.6252], ["Zr", 0.6015, 0.8818, 0.8721], ["Zr", 0.3849, 0.5447, 0.8974], ["O", 0.4602, 0.3429, 0.6915], ["O", 0.8292, 0.5509, 0.6807], ["O", 0.2223, 0.7184, 0.6828], ["O", 0.8438, 0.9059, 0.705], ["Nd", 0.3999, 0.7815, 0.767], ["O", 0.0654, 0.787, 0.8534], ["O", 0.5307, 0.253, 0.9047], ["O", 0.966, 0.7833, 0.9145], ["O", 0.7375, 0.3495, 0.8473], ["O", 0.1901, 0.7287, 0.8055], ["O", 0.728, 0.3873, 0.7899], ["O", 0.6467, 0.0794, 0.8806], ["O", 0.0279, 0.4223, 0.6674], ["Nd", 0.5462, 0.5775, 0.8246], ["O", 0.2526, 0.8466, 0.9132], ["O", 0.1716, 0.5036, 0.9766], ["O", 0.3329, 0.5061, 0.8573], ["O", 0.538, 0.2577, 0.7448], ["Nd", 0.272, 0.182, 0.7639], ["O", 0.6308, 0.2298, 0.6776], ["Zr", 0.1853, 0.9024, 0.8175], ["Nd", 0.9068, 0.8827, 0.8552], ["Nd", 0.6201, 0.421, 0.6567], ["O", 0.9869, 0.9564, 0.9593], ["O", 0.322, 0.1643, 0.6275], ["Nd", 0.7182, 0.2306, 0.9283], ["O", 0.634, 0.3387, 0.9592], ["O", 0.4179, 0.4121, 0.7469], ["O", 0.5198, 0.0127, 0.9577], ["O", 0.785, 0.9063, 0.8919], ["O", 0.0018, 0.9717, 0.6258], ["O", 0.3434, 0.519, 0.6765], ["O", 0.6389, 0.6422, 0.678], ["Nd", 0.0531, 0.647, 0.8918], ["Nd", 0.0228, 0.6273, 0.6534], ["N", 0.2471, 0.067, 0.7229], ["Zr", 0.267, 0.645, 0.8352], ["Zr", 0.1876, 0.8649, 0.7142], ["N", 0.4168, 0.6634, 0.7258], ["O", 0.0373, 0.8275, 0.6798]]}, "definitions": "The barrier for holes is the channel's valence edge less the insulator's, and that for electrons is the insulator's conduction edge less the channel's. By our own rule, the glass's valence edge passes over one filled level for every 20 anions, which in oxides usually puts it 0.2 to 0.7 eV under the highest, and with nitrogen can put it further. Its conduction edge passes over up to as many empty levels that are spread over fewer than ten atoms.", "run_times": ["r²SCAN and HSE06 on the channel's crystal in our DFT code (4 atoms): 11 s on 16 vCPUs (Intel Xeon).", "melt, quench and vibrations of the glass with PET-MAD, 6 runs (96 atoms): 1,385 to 1,803 s each on 4 vCPUs (AMD EPYC).", "r²SCAN relaxation of the glass in our DFT code, 6 runs (96 atoms): 345 to 638 s each on 16 vCPUs (AMD EPYC, Intel Xeon).", "levels of the glass in our DFT code, once with HSE06 and twice with dielectric-dependent PBE0, 6 runs (96 atoms): 207 to 460 s each on 16 vCPUs (AMD EPYC, Intel Xeon).", "melt and quench of the insulator on the channel with PET-MAD, 10 runs (278 atoms): 1,035 to 2,094 s each on 16 vCPUs (AMD EPYC).", "r²SCAN relaxation of the stack in our DFT code, 10 runs (368 atoms): 467 to 1,259 s each on 16 vCPUs (AMD EPYC, Intel Xeon)."]}